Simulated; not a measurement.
{"formula": "C6H11NO", "space_group": "C2/c", "property": "band gap under pressure", "method": {"name": "r²SCAN+rVV10, from cells of slightly less and more volume with the shape and atoms relaxed, at 0 K", "program": "dft", "known_error": "In our tests of r²SCAN on nine mostly stiff crystals without moments, the gap's dE/d ln V was on average 1.0 eV from the measured one and its dE/dP 7 meV per GPa, though a soft crystal's error per GPa can be many times that."}, "notes": ["Its molecules, chains or layers are only weakly bound to one another, so the modulus, and any slope per GPa, is rough.", "The remaining notes are on the crystal's structure and ground state.", "In a crystal of molecules, the gap in r²SCAN+rVV10 was typically 35 to 45% narrower than by G₀W₀ in our tests."], "caution": "Some of these results are doubtful; see the notes after them.", "structure": {"cell": {"a": 18.391, "b": 7.46, "c": 9.505, "beta": 110.78}, "sites": [["C", "8f", 0.0407, 0.2422, 0.0957], ["C", "8f", 0.0731, 0.3212, 0.9818], ["C", "8f", 0.09, 0.0884, 0.1898], ["C", "8f", 0.1519, 0.413, 0.0516], ["C", "8f", 0.1576, 0.1539, 0.3227], ["C", "8f", 0.2159, 0.2871, 0.1473], ["H", "8f", 0.0182, 0.1924, 0.463], ["H", "8f", 0.0311, 0.4169, 0.9102], ["H", "8f", 0.0355, 0.3476, 0.1718], ["H", "8f", 0.0551, 0.0048, 0.2353], ["H", "8f", 0.0786, 0.2129, 0.9081], ["H", "8f", 0.111, 0.0047, 0.1175], ["H", "8f", 0.1475, 0.4726, 0.6205], ["H", "8f", 0.1698, 0.4676, 0.9619], ["H", "8f", 0.2136, 0.1614, 0.0863], ["H", "8f", 0.2272, 0.1531, 0.8328], ["H", "8f", 0.2419, 0.2063, 0.6118], ["O", "8f", 0.1612, 0.1222, 0.4539], ["N", "8f", 0.2128, 0.249, 0.2956]], "relaxed_in": "r²SCAN+rVV10", "starting_structure": "a measured one from the Crystallography Open Database"}, "values": {"gap_slope_with_pressure_meV_per_GPa": -86.8, "gap_slope_with_log_volume_eV": 0.98, "least_direct_gap_slope_with_log_volume_eV": 0.82, "hydrostatic_bulk_modulus_GPa": 11.3}, "ground_state": {"method": "r²SCAN+rVV10", "program": "dft", "energy_above_hull_meV_per_atom": 86, "band_gap_eV": 4.93, "magnetic_order": "none"}, "notes_on_the_results": {"notes": ["With 2% less and more volume (steps of 0.02 in ln V), and the shape and atoms relaxed, the pressure changes by +0.25 and −0.20 GPa, which is a bulk modulus of 11.3 GPa. Each 1% of volume changes a by 0.48%, b by 0.35% and c by 0.16%, and the angles too.", "The r²SCAN+rVV10 gap changes by −20 meV when squeezed and by +19 meV when stretched, so dE/d ln V is 0.98 eV and dE/dP is −86.8 meV per GPa.", "The least direct gap changes by −17 meV when squeezed and by +16 meV when stretched, so its dE/d ln V is 0.82 eV and its dE/dP is −72.7 meV per GPa.", "A slope of under 1 eV in the volume is within the method's error, so even its sign is unsure.", "The remaining notes are on the crystal's structure and ground state.", "Its volume ends 8% smaller than in the measured structure from which it began. The calculation leaves out thermal and zero-point expansion."]}, "run_times": {"this_property": ["r²SCAN+rVV10 relaxation in a fixed cell, 9 runs (76 atoms, 60 k-points): from 45 s (1 step) to 4.0 min (7 steps) on 16 vCPUs, summing to 18 min.", "r²SCAN+rVV10 single point with band energies, 3 runs (76 atoms, 16 k-points, bands at 27 k-points): 21 to 24 s each on 16 vCPUs, summing to 67 s.", "Together these used 5.0 vCPU-hours."]}}